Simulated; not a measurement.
{"formula": "CdV2O6", "space_group": "C2/m", "property": "Seebeck coefficient against doping and temperature", "of": {"carriers": "holes"}, "method": {"name": "Boltzmann equation at a constant relaxation time, on r²SCAN's bands with spin–orbit coupling", "program": "The DFT code and BoltzTraP2 26.3.1", "known_error": "In our only tests with gaps over 1 eV in r²SCAN, on three oxides and TiCoSb, whose gaps reach 2.2 eV, it fell short of all 14 measured coefficients, typically by a third."}, "notes": ["BoltzTraP2 interpolated the bands from 378 k-points that symmetry leaves distinct, and misses further points near the edges by about 1 meV.", "Each mass is that of one parabolic band with as many holes and the same conductivity or Seebeck coefficient.", "The values without an axis are for grains of all orientations side by side. In so low a symmetry the axes are the conductivity's principal ones, which are found anew at each doping and temperature.", "While one sign of carrier conducts, the coefficient depends on how the relaxation time changes with energy, and not on its length. The second set of values has scattering in proportion to the density of states, which in doped crystals missed measurements by more, nearly always falling short, and sometimes had the wrong sign.", "Doping only moves the Fermi level in the static crystal's bands, which is crude at 10²¹ per cm³. Phonon drag and polarons are left out, and whether the crystal can be so doped or so heated isn't calculated.", "The remaining notes are on the crystal's structure and ground state.", "In our tests on thirteen oxides of pentavalent V, the gap in r²SCAN was from 13% narrower than the measured one to 30% wider, and more often wider."], "caution": "Some of these results are doubtful; see the notes after them.", "values": {"net_doping_per_cm3": [1e+18, 1e+19, 1e+20, 1e+21], "seebeck_coefficient_microvolt_per_K": {"300 K": [614, 416, 227, 93], "600 K": [722, 524, 329, 153], "900 K": [776, 577, 380, 191]}, "seebeck_coefficient_with_scattering_by_density_of_states_microvolt_per_K": {"300 K": [549, 352, 164, 32], "600 K": [645, 447, 252, 88], "900 K": [705, 507, 310, 130]}, "seebeck_coefficient_by_axis_microvolt_per_K": {"best conducting": {"300 K": [613, 416, 227, 99], "600 K": [729, 531, 336, 162], "900 K": [782, 584, 387, 196]}, "second": {"300 K": [615, 418, 228, 87], "600 K": [714, 516, 320, 140], "900 K": [762, 564, 366, 176]}, "third": {"300 K": [614, 417, 227, 86], "600 K": [720, 522, 327, 154], "900 K": [792, 594, 398, 216]}}, "conductivity_over_relaxation_time_1e18_per_ohm_m_s": {"300 K": [0.021, 0.21, 2.1, 18], "600 K": [0.018, 0.18, 1.8, 16], "900 K": [0.015, 0.15, 1.5, 14]}, "conductivity_over_relaxation_time_by_axis_1e18_per_ohm_m_s": {"best conducting": {"300 K": [0.031, 0.31, 3.0, 27], "600 K": [0.027, 0.27, 2.7, 25], "900 K": [0.023, 0.23, 2.3, 22]}, "second": {"300 K": [0.027, 0.26, 2.6, 22], "600 K": [0.022, 0.22, 2.2, 19], "900 K": [0.018, 0.17, 1.7, 15]}, "third": {"300 K": [0.0068, 0.068, 0.67, 5.6], "600 K": [0.0057, 0.057, 0.56, 4.9], "900 K": [0.0049, 0.049, 0.48, 4.5]}}, "fermi_level_below_the_valence_band_top_eV": {"300 K": [-0.12, -0.06, 0.01, 0.12], "600 K": [-0.3, -0.18, -0.06, 0.09], "900 K": [-0.51, -0.33, -0.15, 0.05]}, "conductivity_mass_in_electron_masses": {"300 K": [1.3, 1.3, 1.3, 1.6], "600 K": [1.5, 1.5, 1.6, 1.8], "900 K": [1.9, 1.9, 1.9, 2.0]}, "seebeck_mass_in_electron_masses": {"300 K": [2.5, 2.6, 2.6, 3.3], "600 K": [2.9, 2.9, 3.0, 3.1], "900 K": [3.0, 3.0, 3.0, 3.0]}, "highest_power_factor_over_relaxation_time_1e10_W_per_m_K2_s": {"300 K": 16, "600 K": 38, "900 K": 50}, "doping_at_that_power_factor_per_cm3": {"300 K": 1e+21, "600 K": 1e+21, "900 K": 1e+21}, "seebeck_coefficient_at_that_power_factor_microvolt_per_K": {"300 K": 94, "600 K": 153, "900 K": 191}, "with_a_coefficient_of_at_least_100_microvolt_per_K": {"highest_power_factor_over_relaxation_time_1e10_W_per_m_K2_s": {"300 K": 15}, "doping_at_that_power_factor_per_cm3": {"300 K": 8e+20}, "seebeck_coefficient_at_that_power_factor_microvolt_per_K": {"300 K": 101}}, "gap_of_these_bands_eV": 2.56}, "structure": {"cell": {"a": 9.403, "b": 3.538, "c": 6.979, "beta": 112.48}, "sites": [["Cd", "2a", 0, 0, 0], ["V", "4i", 0.1863, 0, 0.6398], ["O", "4i", 0.0298, 0, 0.6976], ["O", "4i", 0.3051, 0, 0.4361], ["O", "4i", 0.3338, 0, 0.8706]], "relaxed_in": "r²SCAN", "starting_structure": "a measured one from the Crystallography Open Database"}, "ground_state": {"method": "r²SCAN", "program": "dft", "energy_above_hull_meV_per_atom": 0, "magnetic_order": "none"}, "notes_on_the_results": {"notes": ["The bands have a gap of 2.56 eV, against a gap of 2.57 eV without spin–orbit coupling.", "Within 0.3 eV of their top, the valence bands have maxima at the zone-boundary point k = (0.5, 0.5, −0.5) (2 valleys) and at the zone-boundary point k = (1, 0, −0.5) (one valley, 0.10 eV lower). Here k is in the reciprocal axes of the conventional cell. Valleys with a barrier of under 15 meV between them count as one.", "The highest power factor is sought among the dopings of 10¹⁷ to 10²¹ per cm³ that give the coefficient the carriers' own sign, and leave the Fermi level within 0.5 eV of the gap. At 600 and 900 K it is still rising at one of those limits. At 300 K its coefficient is under 100 μV/K in size, so the carriers' own conduction of heat would leave a poor thermoelectric."]}, "run_times": {"this_property": ["r²SCAN+SOC single point with band energies, 2 runs (9 atoms, 100 k-points): 14 s (bands at 128 k-points) and 21 s (bands at 282 k-points) on 16 vCPUs (AMD EPYC).", "BoltzTraP2, band interpolation and Boltzmann transport (9 atoms, 11 bands, 378 irreducible k-points): 6 s on 4 vCPUs (AMD EPYC).", "BoltzTraP2, band interpolation and search for valleys (9 atoms, 11 bands, 378 irreducible k-points): 2 s on 4 vCPUs (AMD EPYC).", "Together these used 9.9 vCPU-minutes."]}}